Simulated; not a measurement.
{"title": "AsH₃(g) → AsH₂* + H*, at the two atoms of one dimer (bare As and bare As) on InAs(001)-β2(2×4)", "sort": "dissociative adsorption", "process": "epitaxy on InAs from the vapour, or its doping, pretreatment or contamination", "equation": "AsH₃(g) → AsH₂* + H*", "surface": "InAs(001)-β2(2×4): two As dimers on top and one in a trench. It is clean. The site is the two atoms of one dimer (As and As), which are bare. That dimer is a top one. In the equation, * marks a group on the surface.", "molecules": ["arsine"], "series": [{"series": "dissociative adsorption, as the crystal changes (reaction: AsH₃(g) → AsH₂* + H*; face: (001)-β2(2×4); cover of the other sites: none; at the two atoms of one dimer (bare As and bare As))", "what_changes": "the crystal", "here": "InAs"}, {"series": "dissociative adsorption, as the face changes (reaction: AsH₃(g) → AsH₂* + H*; crystal: InAs; cover of the other sites: none)", "what_changes": "the face", "here": "(001)-β2(2×4), at the two atoms of one dimer (bare As and bare As)"}, {"series": "dissociative adsorption, as the reaction changes (crystal: InAs; face: (001)-β2(2×4); cover of the other sites: none; at the two atoms of one dimer (bare As and bare As))", "what_changes": "the reaction", "here": "AsH₃(g) → AsH₂* + H*"}, {"series": "dissociative adsorption, as the site changes (reaction: AsH₃(g) → AsH₂* + H*; crystal: InAs; face: (001)-β2(2×4); cover of the other sites: none)", "what_changes": "the site", "here": "at the two atoms of one dimer (bare As and bare As)"}], "method": {"slab": "The slab has 7 atomic layers, and was built at the bulk's r²SCAN+rVV10 lattice constants. Its lowest two layers are held, as is the underside's ending of H on three dangling bonds in four. The top's reconstruction and cover were chosen, and weren't tested against others. For this record DFT relaxed all but the 56 held atoms of the slab's 124 (In₄₄As₅₆H₂₄), in a periodic cell of 17.20 by 17.20 Å at 90° (2.96 nm²) that is 27.5 Å high.", "dft": "Plane-wave PAW DFT in our DFT code, with a cutoff of 510 eV (around which the plane waves fade out), the single k-point (0.25, 0.25), Gaussian smearing of 0.02 eV and a dipole correction. Each gas is one molecule in a box, at the same cutoff. Structures were converged on r²SCAN+rVV10's own forces, to 0.03 eV/Å unless a doubt says otherwise, by our optimiser, in which a learned potential only chooses the next point. Each energy is then a single point with a search for lower electronic states, magnetic ones included. The values in HSE06-D3(BJ), rev-vdW-DF2 and RPBE are such single points on r²SCAN+rVV10's structures, and not those methods' own minima or saddles. RPBE has no dispersion term, so can put a state that dispersion binds, as it does a large adsorbed molecule, far too high.", "search": "Paths were searched with the potential PET-MAD (PET-MAD-S 1.6, learned from r²SCAN without spin), with D3(BJ) added. From 2 choices of reacting atoms it relaxed 112 poses with the bonds half made, tried to climb from 16 of them to saddles, and drove the bonds from 10 other starts, and found 24 paths, repeats included. 3 of the lowest paths were then tried in DFT. The record gives one that runs downhill from the gas if there is one, and otherwise the lowest, preferring those without side reactions. Each saddle has a negative curvature in DFT, and was followed down on both sides. A lower path, or another reaction altogether, may exist. Any barrier between the gas and the path's start wasn't searched for in DFT.", "zero_point_terms": "They are harmonic, from the vibrations of 10 atoms at and around the reacting bonds, with all the others held. Each is for r²SCAN+rVV10's own states, and needn't suit a method whose value is between others.", "warnings": "The optimiser's points go through the program's interface for dynamics, which can warn of a trajectory's energy whenever the search jumps to an unrelated structure. A real change of electronic state at a given structure shows against its single point, and is then listed as a doubt."}, "known_errors": ["This sort of step missed our check against measurements. Against 3 measured activation energies of hydrides' and HCl's sticking on Si(001) and Ge(001), with zero-point terms added and the lowest of our mechanisms for each, r²SCAN+rVV10 was off by 0.33 eV on average (98% of their mean size), and too low in each. On the same structures the error was 0.26 eV (77%) in HSE06-D3(BJ), 0.21 eV (62%) in rev-vdW-DF2, 0.19 eV (57%) in RPBE. An apparent activation energy of sticking is only a rough measure of the saddle's energy from the gas.", "In 94 random steps of this kind, a second search with two to four times the tries found a path more than 0.1 eV lower, or one with no barrier, in 6, where barriers averaged 1.0 eV. Six slower ones hadn't ended, and neither search can find a mechanism that wasn't among its routes.", "On our structures, mostly of non-metals, VASP's single points repeated 133 of r²SCAN+rVV10's barriers to 0.008 eV on average (1% of their mean size), and 159 reaction energies to 0.012 eV (1%). A finer k-mesh moved such values by under 0.01 eV on average (under 1%), and by 0.17 eV at most.", "Energies are electronic ones, extrapolated to no smearing, with no zero-point, thermal or entropy terms and no spin–orbit coupling. They hold for this slab and coverage, and the slab's size wasn't varied for this case."], "reacting_bonds": {"site_and_mechanism": "AsH₂ goes to a surface As atom and H to the other", "bonds_to_form": ["As125–As4", "H126–As6"], "bonds_to_break": ["As125–H126"], "bonds_free_to_break_or_stay": ["As4–As6"]}, "outcome": "Two saddles were found on the path.", "values": [{"quantity": "barrier"}, {"quantity": "saddle's energy from the gas", "definition": "The energy of saddle 1 less that of the reactants apart. It's negative where the saddle lies below the gas's level.", "eV": {"r²SCAN+rVV10": 0.63, "HSE06-D3(BJ)": 0.55, "rev-vdW-DF2": 0.69, "RPBE": 1.11}, "agreement": "The slab's 3 methods with dispersion agree on the sign, and span 0.14 eV, or 22% of r²SCAN+rVV10's value. RPBE, without dispersion, has the same sign as r²SCAN+rVV10.", "zero_point_term_to_add_eV": {"r²SCAN+rVV10": -0.07}}, {"quantity": "reverse barrier"}, {"quantity": "adsorption energy", "definition": "The energy of the path's start less that of the reactants apart. It's negative where the gas binds, before it reacts. Only places near the reacting sites were searched.", "eV": {"r²SCAN+rVV10": -0.55, "HSE06-D3(BJ)": -0.71, "rev-vdW-DF2": -0.4, "RPBE": 0.0}, "agreement": "The slab's 3 methods with dispersion agree on the sign, and span 0.31 eV, or 56% of r²SCAN+rVV10's value.", "zero_point_term_to_add_eV": {"r²SCAN+rVV10": 0.04}}, {"quantity": "reaction energy", "definition": "The energy of the path's end less that of the reactants apart. It's negative where the step releases energy. The product is the minimum in which this path ends, and may not be the lowest.", "eV": {"r²SCAN+rVV10": 0.05, "HSE06-D3(BJ)": -0.09, "rev-vdW-DF2": 0.14, "RPBE": 0.56}, "agreement": "The slab's 3 methods with dispersion disagree on the sign, and span 0.23 eV. RPBE, without dispersion, has the same sign as r²SCAN+rVV10.", "zero_point_term_to_add_eV": {"r²SCAN+rVV10": 0.04}}, {"quantity": "reaction energy to the lowest product found", "definition": "The same equation's energy, to the lowest product of a separate search over sites and conformers, which was built by rule and relaxed by DFT. No path to that product was calculated. This case's series take this value. Its route or site, before it relaxed: AsH₂ goes to a surface As atom and H to the other. In it As4 is bonded to As125, In14 and In13; As6 is bonded to H126, In17 and In16; As125 is bonded to H127, H128 and As4; H126 is bonded to As6.", "eV": {"r²SCAN+rVV10": -0.71, "HSE06-D3(BJ)": -0.92, "rev-vdW-DF2": -0.54, "RPBE": -0.04}, "agreement": "The slab's 3 methods with dispersion agree on the sign, and span 0.38 eV, or 54% of r²SCAN+rVV10's value. RPBE, without dispersion, has the same sign as r²SCAN+rVV10."}], "notes": ["Where two minima follow each other on the path, the saddle between them wasn't located. They can differ in conformation or in bonding."], "states": {"about": "All of these are r²SCAN+rVV10's, unless a key names another method. An atom's number is its place in the cell, and a bonded neighbour is any atom within about 1.3 times the sum of the covalent radii, which at a saddle can be a mere contact. Energies count from the surface before the step, with any arriving gas far away. An imaginary wavenumber is from DFT's curvature along a direction that the optimiser's model gave, so its size is a lower limit. Stiff vibrations are the harmonic ones above 1300 cm⁻¹, of the atoms around the reacting bonds alone. Bader's charges are left out where their basins were doubtful, and on a slab with covalent bonds between like atoms, where their signs can mislead. Löwdin's are on another scale, and are too positive by the electrons that their orbitals miss, as their mean shows. A slab's gap and edges are those of the whole thin slab at its k-points, surface states and underside included, so they aren't the material's own. Those points omit Γ, so they can overstate even the slab's gap, and serve only to compare states. Where a molecule has no bound empty level, its LUMO is a state of its box. The dipole is the whole cell's, and is positive where its positive end is on top.", "in_order": [{"state": "the surface before the step", "is": "a minimum", "lengths_Å": {"As4–As6": 2.48}, "bonded_neighbours_Å": {"As4": "As6 2.48, In14 2.59, In13 2.71", "As6": "As4 2.48, In17 2.59, In16 2.72"}, "loewdin_charges_e": {"As4": -0.12, "As6": -0.12, "mean of all atoms": 0.03}, "gap_eV": {"r²SCAN+rVV10": 1.1, "HSE06-D3(BJ)": 1.47}, "band_edges_from_the_vacuum_eV": {"r²SCAN+rVV10": {"highest_filled": -5.26, "lowest_empty": -4.15}, "HSE06-D3(BJ)": {"highest_filled": -5.45, "lowest_empty": -3.98}}, "dipole_e_Å": -0.65}, {"state": "the arriving gas", "is": "a molecule of AsH₃", "lengths_Å": {"As125–H126": 1.52}, "stiff_vibrations_per_cm": [2189, 2204, 2204], "bonded_neighbours_Å": {"As125": "H128 1.52, H127 1.52, H126 1.52", "H126": "As125 1.52"}, "loewdin_charges_e": {"As125": 0.09, "H126": 0.03, "mean of all atoms": 0.04}, "homo_lumo_gap_eV": {"r²SCAN+rVV10": 6.79, "HSE06-D3(BJ)": 6.85}}, {"state": "the path's start", "is": "a minimum", "energy_eV": -0.55, "lengths_Å": {"As125–As4": 5.1, "H126–As6": 4.15, "As125–H126": 1.51, "As4–As6": 2.48}, "stiff_vibrations_per_cm": [2219, 2245, 2254], "bonded_neighbours_Å": {"As4": "As6 2.48, In14 2.59, In13 2.72", "As6": "As4 2.48, In17 2.61, In16 2.69", "As125": "H128 1.50, H127 1.50, H126 1.51, In17 2.90", "H126": "As125 1.51"}, "loewdin_charges_e": {"As4": -0.13, "As6": -0.16, "As125": 0.27, "H126": 0.05, "mean of all atoms": 0.03}, "gap_eV": {"r²SCAN+rVV10": 1.12, "HSE06-D3(BJ)": 1.48}, "dipole_e_Å": -0.4, "other_bonds_since_the_reactants": "In17–As125 formed"}, {"state": "saddle 1", "is": "a saddle", "energy_eV": 0.63, "lengths_Å": {"As125–As4": 4.84, "H126–As6": 1.85, "As125–H126": 2.01, "As4–As6": 2.47}, "angles_deg": {"H126–As125–As4": 33, "As6–As4–As125": 52, "As125–H126–As6": 169, "As4–As6–H126": 100}, "imaginary_wavenumber_per_cm": 855, "stiff_vibrations_per_cm": [2166, 2190], "bonded_neighbours_Å": {"As4": "As6 2.47, In14 2.59, In13 2.71", "As6": "H126 1.85, As4 2.47, In17 2.70, In16 2.74", "As125": "H127 1.52, H128 1.52, In17 2.81", "H126": "As6 1.85, In17 2.12"}, "loewdin_charges_e": {"As4": -0.12, "As6": -0.13, "As125": -0.02, "H126": 0.08, "mean of all atoms": 0.03}, "gap_eV": {"r²SCAN+rVV10": 1.13, "HSE06-D3(BJ)": 1.49}, "dipole_e_Å": -0.6, "other_bonds_since_the_reactants": "In17–As125 and In17–H126 formed"}, {"state": "intermediate 1", "is": "a minimum", "energy_eV": -0.81, "lengths_Å": {"As125–As4": 5.39, "H126–As6": 1.51, "As125–H126": 4.42, "As4–As6": 2.48}, "other_bonds_since_the_reactants": "In17–As125 formed"}, {"state": "intermediate 2", "is": "a minimum", "energy_eV": -0.82, "lengths_Å": {"As125–As4": 5.23, "H126–As6": 1.51, "As125–H126": 4.28, "As4–As6": 2.47}, "stiff_vibrations_per_cm": [2147, 2158, 2186], "bonded_neighbours_Å": {"As4": "As6 2.47, In14 2.60, In13 2.72", "As6": "H126 1.51, As4 2.47, In16 2.71, In17 2.71", "As125": "H128 1.52, H127 1.52, In17 2.62", "H126": "As6 1.51"}, "loewdin_charges_e": {"As4": -0.13, "As6": 0.04, "As125": -0.06, "H126": 0.04, "mean of all atoms": 0.03}, "gap_eV": {"r²SCAN+rVV10": 1.13, "HSE06-D3(BJ)": 1.5}, "dipole_e_Å": -0.53, "other_bonds_since_the_reactants": "In17–As125 formed"}, {"state": "saddle 2", "is": "a saddle", "energy_eV": 0.62, "lengths_Å": {"As125–As4": 2.84, "H126–As6": 1.51, "As125–H126": 3.31, "As4–As6": 2.45}, "angles_deg": {"H126–As125–As4": 58, "As6–As4–As125": 77, "As125–H126–As6": 76, "As4–As6–H126": 95}, "imaginary_wavenumber_per_cm": 157, "stiff_vibrations_per_cm": [2140, 2176, 2193], "bonded_neighbours_Å": {"As4": "As6 2.45, As125 2.84, In14 2.61", "As6": "H126 1.51, As4 2.45, In17 2.67, In16 2.72", "As125": "H127 1.51, H128 1.52, In17 2.70, As4 2.84", "H126": "As6 1.51"}, "loewdin_charges_e": {"As4": 0.01, "As6": 0.03, "As125": 0.06, "H126": 0.04, "mean of all atoms": 0.03}, "gap_eV": {"r²SCAN+rVV10": 0.99, "HSE06-D3(BJ)": 1.29}, "dipole_e_Å": -0.33, "other_bonds_since_the_reactants": "In17–As125 formed, and As4–In13 parted"}, {"state": "the path's end", "is": "a minimum", "energy_eV": 0.05, "lengths_Å": {"As125–As4": 2.44, "H126–As6": 1.51, "As125–H126": 3.65, "As4–As6": 2.48}, "stiff_vibrations_per_cm": [2171, 2178, 2197], "bonded_neighbours_Å": {"As4": "As125 2.44, As6 2.48, In14 2.78", "As6": "H126 1.51, As4 2.48, In17 2.65, In16 2.79", "As125": "H128 1.51, H127 1.51, As4 2.44, In17 2.86", "H126": "As6 1.51"}, "loewdin_charges_e": {"As4": -0.04, "As6": 0.01, "As125": 0.22, "H126": 0.04, "mean of all atoms": 0.03}, "gap_eV": {"r²SCAN+rVV10": 1.07, "HSE06-D3(BJ)": 1.41}, "dipole_e_Å": -0.23, "other_bonds_since_the_reactants": "In13–In14 and In17–As125 formed, and As4–In13 parted"}]}, "structures": {"about": "Positions in Å of the reacting groups and the atoms that hold them, with the vacuum along +z. The slab is periodic in its plane, so two bonded atoms may be printed a cell apart. The minima and saddles are r²SCAN+rVV10's.", "the path's start": "As4 8.65 7.37 16.25; As6 8.63 9.85 16.25; In13 6.55 6.69 14.66; In14 10.18 6.61 14.31; In16 6.55 10.50 14.67; In17 10.36 10.58 14.43; As125 12.65 10.54 16.21; H126 12.64 9.43 17.23; H127 12.66 11.67 17.20; H128 14.12 10.52 15.91", "saddle 1": "As4 8.66 7.33 16.26; As6 8.60 9.80 16.16; In13 6.55 6.70 14.67; In14 10.21 6.58 14.32; In16 6.46 10.55 14.62; In17 10.44 10.56 14.33; As125 12.39 10.40 16.36; H126 10.39 10.17 16.42; H127 11.86 11.19 17.55; H128 12.14 9.05 17.01", "saddle 2": "As4 9.42 7.85 16.61; As6 8.62 10.00 15.75; In13 6.87 6.63 14.74; In14 9.97 6.70 14.33; In16 6.29 10.53 14.45; In17 10.85 10.66 14.45; As125 11.72 9.51 16.73; H126 8.65 10.70 17.09; H127 11.65 10.59 17.79; H128 13.17 9.12 16.96", "the path's end": "As4 10.04 8.26 16.93; As6 8.79 10.15 15.94; In13 6.79 6.55 14.52; In14 9.66 6.76 14.62; In16 6.41 10.52 14.54; In17 10.67 10.73 14.17; As125 12.08 9.46 16.32; H126 8.93 11.16 17.05; H127 12.47 10.12 17.63; H128 13.17 8.41 16.31"}, "notes_on_the_results": {"doubts": ["The barrier counts from intermediate 2, in which a bond has already changed, and which lies 0.27 eV below the whole adsorbed gas."]}, "run_times": ["relaxations with the learned potential PET-MAD and D3(BJ) (124 atoms): 26 s on 8 vCPUs (AMD EPYC).", "search for the step's paths with the learned potential PET-MAD and D3(BJ) (128 atoms): 1,101 s on 16 vCPUs (Intel Xeon).", "r²SCAN+rVV10 relaxation in our DFT code, with the learned potential PET-MAD choosing the steps, 11 runs (124 to 128 atoms): 107 to 613 s each on 16 vCPUs (AMD EPYC, Intel Xeon).", "r²SCAN+rVV10 single point in our DFT code, with a search for lower electronic states, 17 runs (124 to 128 atoms): 209 to 550 s each on 16 vCPUs (AMD EPYC, Intel Xeon, Intel Xeon 6975P-C).", "r²SCAN+rVV10 relaxation of a molecule in our DFT code, with the learned potential PET-MAD choosing the steps (4 atoms): 14 s on 8 vCPUs (AMD EPYC).", "r²SCAN+rVV10 single point of a molecule in our DFT code, with a search for lower electronic states (4 atoms): 15 s on 8 vCPUs (AMD EPYC).", "r²SCAN+rVV10 search for saddles and their ends in our DFT code, with the learned potential PET-MAD choosing the steps (128 atoms): 2,776 s on 16 vCPUs (AMD EPYC).", "search for the lowest product with the learned potential PET-MAD and D3(BJ) (128 atoms): 393 s on 16 vCPUs (AMD EPYC).", "rev-vdW-DF2 single point in our DFT code, with a search for lower electronic states, 2 runs (124 to 128 atoms): 139 to 176 s each on 16 vCPUs (AMD EPYC).", "RPBE single point in our DFT code, with a search for lower electronic states, 2 runs (124 to 128 atoms): 146 to 252 s each on 16 vCPUs (AMD EPYC, Intel Xeon).", "HSE06-D3(BJ) single point in our DFT code, with a search for lower electronic states (128 atoms): 46 s on one H100.", "rev-vdW-DF2 single point of a molecule in our DFT code, with a search for lower electronic states (4 atoms): 11 s on 8 vCPUs (AMD EPYC).", "RPBE single point of a molecule in our DFT code, with a search for lower electronic states (4 atoms): 7 s on 8 vCPUs (AMD EPYC).", "HSE06-D3(BJ) single point of a molecule in our DFT code, with a search for lower electronic states (4 atoms): 12 s on 8 vCPUs (AMD EPYC).", "HSE06-D3(BJ) single point in our DFT code, with a search for lower electronic states (124 atoms): 46 s on one H200.", "rev-vdW-DF2 single points on 5 structures in our DFT code, with a search for lower electronic states (128 atoms): 1,210 s on 16 vCPUs (AMD EPYC).", "RPBE single points on 5 structures in our DFT code, with a search for lower electronic states (128 atoms): 661 s on 16 vCPUs (AMD EPYC).", "HSE06-D3(BJ) single points on 5 structures in our DFT code, with a search for lower electronic states (128 atoms): 193 s on one H200.", "r²SCAN+rVV10 force constants by finite differences in our DFT code, 6 runs (124 to 128 atoms): 924 to 2,702 s each on 16 vCPUs (AMD EPYC, Intel Xeon).", "r²SCAN+rVV10 force constants by finite differences in our DFT code (4 atoms): 38 s on 8 vCPUs (AMD EPYC)."]}